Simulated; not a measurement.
{"material": "amorphous Si₀.₈P₀.₂O₂.₁ on 4H-SiC", "family": "amorphous insulators on GaN and silicon carbide", "design": {"channel": "4H-SiC", "host": "Si", "guest": "P", "share": 0.2, "nitrogen": 0}, "what": "one cell of amorphous Si₀.₈P₀.₂O₂.₁", "formula": "O84P8Si32", "method": "Quenched from the melt with the learned potential PET-MAD, which also gave the vibrations, and relaxed with its cell in r²SCAN (our DFT code). The gap with vibrations is from one snapshot, so its difference from the gap at rest is noisy. A gap is at Γ. It passes over one filled level for every 20 anions, and up to as many empty ones that are spread over fewer than ten atoms. The optical permittivity is from r²SCAN in VASP.", "check_against_measurements": {"summary": "Barriers for holes were compared with 18 photoemission values from three groups, mostly of simple oxides on GaN. A change of insulator within one group's values was 0.63 eV off, against 1.03 eV for predicting no change, but among the metal oxides alone it was hardly better than predicting no change. Barriers for electrons failed the same check (1.6 eV off, no better than no change), and oxynitrides, the interface's own dipole and the other properties are unchecked.", "properties": {"barrier for holes": {"bar": "missed, with an error in a change of 0.63 eV, where 0.5 was allowed and predicting no change gives 1.03", "least_change_taken_as_resolved": "0.65 eV"}}, "failed": {"barrier for electrons": "an error in a change of 1.63 eV, against a bar of 0.50 and 1.60 for predicting no change"}}, "known_limit": "Against 12 measured cases on GaN and SiC, ten of this method's conduction edges were within about 0.8 eV, as often high as low. MgO's was about 3 eV too low, and that of an oxide of Al and Ti 1.5 eV too high. So a change in the barrier for electrons between insulators was no better than predicting none.", "caveats": ["By our own rule, a cell is partly crystallised if its cations' strongest Bragg peak is over half a perfect crystal's. Glassy ones have 0.15 to 0.4 of it, and some lie between.", "The hybrid's gaps of these glasses can miss those of real films by about 2 eV either way. Silica's is 9.9 eV against a measured 8.9 (Afanas'ev and Stesmans, 2000), and MgO's barriers on GaN are 2.3 eV for holes and 0.1 for electrons, against a measured 1.2 and 2.8 (Supardan and colleagues, 2019)."], "quench_ps": 13.8, "partly_crystallised": false, "density_g_cm3": 2.162, "optical_permittivity_zz": 2.076, "gap_ev": {"r2scan": 5.526, "hse06": 6.62, "dielectric_dependent_pbe0": 9.804, "dielectric_dependent_pbe0_with_vibrations": 9.444}, "cations": {"P": {"anions_around": 4.0, "median_bond_angstrom": 1.551}, "Si": {"anions_around": 4.062, "median_bond_angstrom": 1.621}}, "largest_force_left_ev_angstrom": 0.057, "structure_from_learned_potential": {"lattice_angstrom": [[12.38, 0.0, 0.0], [0.0, 12.38, 0.0], [0.0, 0.0, 12.38]], "sites_fractional": [["O", 0.3894, 0.6647, 0.3103], ["O", 0.927, 0.6731, 0.07], ["O", 0.5255, 0.4599, 0.9286], ["O", 0.4627, 0.2759, 0.8764], ["Si", 0.5165, 0.6511, 0.3651], ["O", 0.2035, 0.476, 0.1604], ["Si", 0.2285, 0.5366, 0.5508], ["O", 0.8259, 0.2024, 0.8003], ["P", 0.3223, 0.1626, 0.178], ["O", 0.6442, 0.8943, 0.6667], ["O", 0.4929, 0.5938, 0.4791], ["O", 0.7508, 0.8998, 0.8494], ["Si", 0.6713, 0.8155, 0.9107], ["O", 0.166, 0.2347, 0.6225], ["Si", 0.7654, 0.9078, 0.72], ["O", 0.5106, 0.0654, 0.8872], ["Si", 0.7533, 0.2995, 0.7524], ["P", 0.9934, 0.592, 0.5937], ["Si", 0.2481, 0.2828, 0.5333], ["Si", 0.032, 0.9111, 0.178], ["O", 0.4313, 0.1285, 0.7036], ["O", 0.8721, 0.0568, 0.3633], ["Si", 0.9476, 0.1541, 0.4043], ["Si", 0.1447, 0.2583, 0.317], ["O", 0.0051, 0.0117, 0.0993], ["Si", 0.2, 0.8992, 0.3544], ["O", 0.568, 0.2764, 0.045], ["O", 0.5238, 0.9582, 0.3095], ["P", 0.8928, 0.5273, 0.3863], ["O", 0.0512, 0.2097, 0.0084], ["O", 0.3195, 0.9444, 0.3637], ["Si", 0.4235, 0.0229, 0.3619], ["O", 0.7104, 0.3765, 0.962], ["O", 0.9424, 0.0554, 0.9011], ["O", 0.386, 0.1175, 0.2743], ["O", 0.0121, 0.1353, 0.7243], ["Si", 0.8512, 0.928, 0.3486], ["Si", 0.4223, 0.66, 0.5676], ["O", 0.1307, 0.95, 0.2596], ["O", 0.6787, 0.2896, 0.4316], ["O", 0.728, 0.6077, 0.1303], ["O", 0.2349, 0.59, 0.4256], ["Si", 0.4533, 0.1601, 0.5797], ["Si", 0.9017, 0.1003, 0.7848], ["O", 0.8352, 0.8123, 0.6625], ["O", 0.4957, 0.7306, 0.6426], ["O", 0.136, 0.9086, 0.467], ["O", 0.5175, 0.6234, 0.07], ["O", 0.3121, 0.1323, 0.8805], ["O", 0.9329, 0.5763, 0.692], ["O", 0.0356, 0.1876, 0.3141], ["Si", 0.0352, 0.0805, 0.9907], ["O", 0.1457, 0.4074, 0.969], ["O", 0.746, 0.2859, 0.6202], ["O", 0.5783, 0.1954, 0.5679], ["O", 0.0209, 0.8976, 0.625], ["O", 0.5659, 0.7695, 0.3916], ["O", 0.0226, 0.3823, 0.1375], ["O", 0.3313, 0.5299, 0.9968], ["O", 0.8161, 0.5589, 0.9366], ["O", 0.8108, 0.4115, 0.7817], ["Si", 0.0795, 0.4665, 0.2241], ["Si", 0.5834, 0.3382, 0.9181], ["O", 0.7261, 0.9033, 0.3215], ["O", 0.85, 0.6363, 0.3731], ["Si", 0.0522, 0.6728, 0.1065], ["O", 0.2322, 0.4109, 0.5337], ["O", 0.1693, 0.0279, 0.6239], ["P", 0.2959, 0.691, 0.3871], ["O", 0.882, 0.8728, 0.4624], ["O", 0.6335, 0.2911, 0.8004], ["O", 0.7976, 0.4435, 0.4145], ["O", 0.2158, 0.8278, 0.6411], ["O", 0.7817, 0.3061, 0.254], ["O", 0.1344, 0.619, 0.0184], ["O", 0.5796, 0.4031, 0.5754], ["O", 0.9302, 0.3764, 0.9499], ["O", 0.1331, 0.3854, 0.3197], ["Si", 0.4749, 0.9406, 0.9003], ["Si", 0.6075, 0.8555, 0.3], ["Si", 0.4338, 0.1594, 0.8337], ["Si", 0.2766, 0.0417, 0.9657], ["O", 0.9569, 0.4672, 0.3022], ["O", 0.2161, 0.7672, 0.3326], ["O", 0.3848, 0.251, 0.1208], ["P", 0.7848, 0.3235, 0.3694], ["Si", 0.2065, 0.5072, 0.0343], ["O", 0.464, 0.8843, 0.782], ["P", 0.6403, 0.3052, 0.5531], ["O", 0.9877, 0.7086, 0.5432], ["O", 0.3546, 0.9368, 0.9548], ["Si", 0.5553, 0.813, 0.7225], ["O", 0.0634, 0.6026, 0.2159], ["O", 0.2139, 0.2088, 0.2135], ["O", 0.439, 0.0691, 0.4829], ["P", 0.5049, 0.3114, 0.1444], ["Si", 0.8169, 0.4307, 0.9121], ["O", 0.9688, 0.5158, 0.4941], ["Si", 0.086, 0.1326, 0.62], ["O", 0.3315, 0.5815, 0.6179], ["O", 0.539, 0.281, 0.2524], ["O", 0.9271, 0.8851, 0.2516], ["O", 0.0123, 0.1225, 0.5133], ["O", 0.0774, 0.802, 0.123], ["O", 0.5807, 0.5894, 0.2736], ["O", 0.8756, 0.2599, 0.433], ["Si", 0.8074, 0.6443, 0.0323], ["O", 0.619, 0.7425, 0.8136], ["O", 0.6035, 0.7828, 0.1897], ["O", 0.3728, 0.2585, 0.5536], ["Si", 0.9263, 0.8207, 0.5713], ["O", 0.5694, 0.8781, 0.967], ["O", 0.1494, 0.0243, 0.9535], ["Si", 0.0377, 0.3433, 0.0143], ["P", 0.1433, 0.9079, 0.5953], ["O", 0.1194, 0.5756, 0.6083], ["O", 0.7448, 0.7527, 0.9936], ["O", 0.8345, 0.0177, 0.7062], ["Si", 0.6093, 0.6519, 0.1598], ["O", 0.2984, 0.0734, 0.0964], ["O", 0.3479, 0.7438, 0.4879], ["O", 0.4667, 0.4306, 0.1308], ["O", 0.2173, 0.2251, 0.4204], ["Si", 0.4582, 0.5129, 0.0251]]}, "structure_after_r2scan": {"lattice_angstrom": [[12.202, 0.115, -0.187], [0.115, 12.412, -0.255], [-0.187, -0.255, 12.64]], "sites_fractional": [["O", 0.3747, 0.6683, 0.3142], ["O", 0.9235, 0.6644, 0.0983], ["O", 0.5162, 0.4551, 0.9302], ["O", 0.4626, 0.2642, 0.8657], ["Si", 0.5081, 0.6572, 0.3607], ["O", 0.2026, 0.4627, 0.1673], ["Si", 0.231, 0.538, 0.5497], ["O", 0.8022, 0.2006, 0.7924], ["P", 0.3199, 0.1679, 0.176], ["O", 0.6482, 0.8876, 0.6811], ["O", 0.4967, 0.5978, 0.47], ["O", 0.7823, 0.8704, 0.8447], ["Si", 0.6916, 0.8045, 0.9068], ["O", 0.1496, 0.2543, 0.6187], ["Si", 0.7771, 0.8981, 0.7204], ["O", 0.5216, 0.058, 0.8777], ["Si", 0.7442, 0.3088, 0.7476], ["P", 0.9977, 0.5987, 0.5879], ["Si", 0.2413, 0.2857, 0.5358], ["Si", 0.0307, 0.9104, 0.176], ["O", 0.4419, 0.115, 0.6951], ["O", 0.8656, 0.0592, 0.3637], ["Si", 0.9432, 0.1558, 0.4057], ["Si", 0.141, 0.2553, 0.3208], ["O", 0.0123, 0.0007, 0.0885], ["Si", 0.1994, 0.9088, 0.358], ["O", 0.558, 0.2724, 0.0352], ["O", 0.5272, 0.9647, 0.3041], ["P", 0.8893, 0.5315, 0.3867], ["O", 0.0632, 0.2, 0.0245], ["O", 0.3231, 0.9439, 0.3488], ["Si", 0.4233, 0.027, 0.354], ["O", 0.7067, 0.3618, 0.9586], ["O", 0.9452, 0.0687, 0.8979], ["O", 0.3862, 0.1201, 0.2685], ["O", 0.9972, 0.1549, 0.7224], ["Si", 0.853, 0.9299, 0.3426], ["Si", 0.4288, 0.6577, 0.5639], ["O", 0.1224, 0.9537, 0.2657], ["O", 0.6734, 0.2971, 0.4304], ["O", 0.7197, 0.6041, 0.1327], ["O", 0.2269, 0.5954, 0.4308], ["Si", 0.4532, 0.1584, 0.5776], ["Si", 0.8951, 0.1087, 0.7852], ["O", 0.8421, 0.8175, 0.6389], ["O", 0.5069, 0.7238, 0.6407], ["O", 0.152, 0.9415, 0.472], ["O", 0.5078, 0.6232, 0.0694], ["O", 0.3174, 0.1177, 0.8698], ["O", 0.9277, 0.5903, 0.6772], ["O", 0.0312, 0.1847, 0.3183], ["Si", 0.0415, 0.0748, 0.9895], ["O", 0.1415, 0.3949, 0.977], ["O", 0.7393, 0.3044, 0.6172], ["O", 0.5761, 0.2022, 0.562], ["O", 0.0293, 0.9071, 0.6163], ["O", 0.5564, 0.7766, 0.3851], ["O", 0.0151, 0.3844, 0.1389], ["O", 0.3234, 0.5188, 0.0059], ["O", 0.8259, 0.5384, 0.9598], ["O", 0.815, 0.4099, 0.7909], ["Si", 0.0778, 0.4636, 0.2297], ["Si", 0.5762, 0.3351, 0.9107], ["O", 0.7267, 0.8972, 0.3266], ["O", 0.8427, 0.6404, 0.3812], ["Si", 0.0529, 0.6664, 0.1248], ["O", 0.2352, 0.4132, 0.5251], ["O", 0.1651, 0.0494, 0.638], ["P", 0.2865, 0.6954, 0.396], ["O", 0.9047, 0.8734, 0.4457], ["O", 0.6209, 0.3162, 0.7857], ["O", 0.7957, 0.4485, 0.4153], ["O", 0.2321, 0.8543, 0.6403], ["O", 0.7796, 0.3056, 0.2589], ["O", 0.1264, 0.6062, 0.0338], ["O", 0.5615, 0.4087, 0.5647], ["O", 0.9268, 0.346, 0.9531], ["O", 0.1262, 0.3824, 0.3234], ["Si", 0.4889, 0.9357, 0.9], ["Si", 0.6051, 0.8566, 0.2986], ["Si", 0.4382, 0.1457, 0.8234], ["Si", 0.2844, 0.0385, 0.9605], ["O", 0.9492, 0.4745, 0.298], ["O", 0.2024, 0.7746, 0.3508], ["O", 0.3779, 0.2598, 0.1263], ["P", 0.7807, 0.3274, 0.3721], ["Si", 0.2011, 0.4949, 0.0453], ["O", 0.4663, 0.8696, 0.7882], ["P", 0.6312, 0.3139, 0.5479], ["O", 0.004, 0.7126, 0.5382], ["O", 0.3724, 0.9384, 0.9613], ["Si", 0.5622, 0.8032, 0.728], ["O", 0.0744, 0.6009, 0.2318], ["O", 0.2095, 0.2087, 0.2167], ["O", 0.4365, 0.0735, 0.4747], ["P", 0.5066, 0.3091, 0.1385], ["Si", 0.8174, 0.4142, 0.9203], ["O", 0.9747, 0.52, 0.4879], ["Si", 0.075, 0.1491, 0.6237], ["O", 0.34, 0.5809, 0.6124], ["O", 0.5498, 0.2744, 0.2398], ["O", 0.9182, 0.8943, 0.2373], ["O", 0.006, 0.1257, 0.515], ["O", 0.0799, 0.7952, 0.1338], ["O", 0.5703, 0.5946, 0.2688], ["O", 0.8727, 0.2645, 0.4364], ["Si", 0.8081, 0.6334, 0.046], ["O", 0.6294, 0.7314, 0.8138], ["O", 0.5987, 0.7838, 0.1881], ["O", 0.3639, 0.254, 0.5693], ["Si", 0.9387, 0.8265, 0.5577], ["O", 0.5947, 0.8809, 0.9594], ["O", 0.1553, 0.0183, 0.946], ["Si", 0.0374, 0.331, 0.023], ["P", 0.1525, 0.9301, 0.5969], ["O", 0.1232, 0.5737, 0.6129], ["O", 0.7544, 0.7398, 0.9951], ["O", 0.8359, 0.0126, 0.715], ["Si", 0.6009, 0.6527, 0.1599], ["O", 0.2973, 0.0828, 0.0882], ["O", 0.348, 0.7448, 0.4944], ["O", 0.4747, 0.4309, 0.1316], ["O", 0.2153, 0.2231, 0.4232], ["Si", 0.4537, 0.5084, 0.0289]]}, "run_times": ["r²SCAN and HSE06 on the channel's crystal in our DFT code (8 atoms): 8 s on 16 vCPUs (Intel Xeon).", "melt, quench and vibrations of the glass with PET-MAD, 6 runs (124 atoms): 1,257 to 6,115 s each on 4 vCPUs (AMD EPYC, Intel Xeon).", "r²SCAN relaxation of the glass in our DFT code, 6 runs (124 atoms): 129 to 330 s each on 16 vCPUs (AMD EPYC, Intel Xeon).", "levels of the glass in our DFT code, once with HSE06 and twice with dielectric-dependent PBE0, 6 runs (124 atoms): 301 to 378 s each on 16 vCPUs (AMD EPYC).", "melt and quench of the insulator on the channel with PET-MAD, 10 runs (273 atoms): 1,399 to 3,862 s each on 16 vCPUs (AMD EPYC, Intel Xeon).", "r²SCAN relaxation of the stack in our DFT code, 10 runs (369 atoms): 152 to 382 s each on 16 vCPUs (AMD EPYC, Intel Xeon)."]}